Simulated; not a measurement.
{"formula": "Cs2MgSn3Se8", "space_group": "P2_12_12_1", "property": "the band gap as a Kohn–Sham gap plus an explicit derivative discontinuity", "method": {"name": "the GLLB-SC potential, starting from the crystal as relaxed in r²SCAN+rVV10", "program": "GPAW 26.7.0", "run_in": "GLLB-SC", "in_general": "Kuisma and colleagues' potential (2010) models exact exchange, and jumps when an electron is added. It runs self-consistently on the ground state's structure, in any antiferromagnetic order, without spin–orbit coupling. Against measured gaps (Tran and Blaha's list, 2017), at measured cells, ours err by 0.35 eV without bias for 29 common s–p semiconductors. They average 0.8 eV too high for 19 wide-gap insulators, and 0.9 too low for four copper(I) compounds. GPAW gives the levels and the discontinuity, and our own scripts find the band edges. Any check in JDFTx uses pseudopotentials from an atomic solver of our own, since it can't read GPAW's files."}, "values": {"band_gap_in_GLLB-SC_in_eV": 2.56, "excess_of_the_least_direct_gap_over_the_band_gap_in_GLLB-SC_in_eV": 0}, "structure": {"cell": {"a": 7.93, "b": 12.675, "c": 18.502}, "sites": [["Cs", "4a", 0.2426, 0.1835, 0.1545], ["Cs", "4a", 0.2483, 0.8753, 0.0524], ["Mg", "4a", 0.0171, 0.998, 0.3459], ["Sn", "4a", 0.0043, 0.4822, 0.6525], ["Sn", "4a", 0.232, 0.4289, 0.9848], ["Sn", "4a", 0.2392, 0.4443, 0.3209], ["Se", "4a", 0.0104, 0.1166, 0.9529], ["Se", "4a", 0.0144, 0.1114, 0.739], ["Se", "4a", 0.0268, 0.8791, 0.2329], ["Se", "4a", 0.035, 0.8737, 0.4564], ["Se", "4a", 0.2338, 0.6254, 0.1571], ["Se", "4a", 0.2379, 0.6258, 0.9519], ["Se", "4a", 0.2466, 0.8637, 0.85], ["Se", "4a", 0.2483, 0.6416, 0.3548]], "relaxed_in": "r²SCAN+rVV10", "starting_structure": "a measured one from the Crystallography Open Database"}, "notes_on_the_results": {"notes": ["Band gap in GLLB-SC, by GPAW, on the structure that r²SCAN+rVV10 gave: 2.56 eV, direct, at Γ.", "The Kohn–Sham levels lie 1.76 eV apart, and the derivative discontinuity raises the empty ones by 0.80 eV.", "Band gap in r²SCAN+rVV10 itself, by our DFT code in the ground state: 1.65 eV, direct, at Γ."]}, "run_times": {"this_calculation": ["GPAW, GLLB-SC ground state and band-edge search (56 atoms, 6 k-points): 3.9 h on 16 vCPUs (AMD EPYC)."]}}